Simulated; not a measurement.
{"formula": "Na2CdSnS4", "space_group": "I-4", "property": "relaxed structure and ground state", "method": {"name": "r²SCAN+D4", "program": "dft", "in_general": "The crystal is relaxed with density functional theory in a plane-wave PAW code, using r²SCAN+D4, with spin. That is r²SCAN, a meta-GGA functional, with the D4 correction for dispersion forces. DFT starts from a learned potential's guess (PET-MAD or PET-OMat) where that lies near the starting structure, and from the starting structure too where the guess goes far. A few collinear magnetic orders are tried wherever a moment survives, and the relaxation keeps the starting symmetry unless such an order lowers it. All this is at 0 K, for perfectly ordered crystals, without zero-point energy, spin–orbit coupling or a Hubbard U. D4 adds an attraction between pairs of atoms, whose strength goes by their elements, their numbers of neighbours and their estimated charges, and a term for triples. For many elements the pairs' strength can change abruptly with the number of neighbours, which put steps of up to 40 meV per atom in the energies of their measured crystals as we scaled the cells. Such steps turned up with Be, Na, Mg, K, Ca, Cr, Mn, Fe, Co, Ni, Rb, Sr, Tc, Ru, Pd, In, Sn, Cs, Ba, Eu, Re, Os, Tl and Pb, though seldom with some of them. Smaller ones, of up to about 7 meV per atom, also turned up with some of the other elements, most often Mo and W."}, "notes": ["The dispersion term of r²SCAN+D4 can change abruptly with an atom's number of neighbours. As we scaled measured crystals' cells, this put steps of up to 18 meV per atom in the energies of some with Na, and of up to 7 meV per atom in the energies of some with Sn. We didn't check this crystal or its elements' references for such a step. One could make its cell and energy wrong."], "values": {"volume_Å3_per_atom": 27.36, "density_g_per_cm3": 3.07, "formation_energy_eV_per_atom": -0.954, "band_gap_eV": 2.46, "least_direct_gap_eV": 2.46, "magnetic_order": "none"}, "structure": {"cell": {"a": 6.366, "c": 10.802}, "sites": [["Na", "2a", 0, 0, 0], ["Na", "2c", 0, 0.5, 0.25], ["Cd", "2b", 0, 0, 0.5], ["Sn", "2d", 0, 0.5, 0.75], ["S", "8g", 0.2092, 0.262, 0.6287]], "relaxed_in": "r²SCAN+D4", "starting_structure": "a calculated one from the Materials Project", "before_relaxation": {"space_group": "C2", "cell": {"a": 9.004, "b": 10.498, "c": 6.467, "beta": 133.8}, "sites": [["Na", "2a", 0, 0, 0], ["Na", "2b", 0, 0.2537, 0.5], ["Cd", "2a", 0, 0.4873, 0], ["Sn", "2b", 0, 0.7374, 0.5], ["S", "4c", 0.2115, 0.6117, 0.4719], ["S", "4c", 0.2296, 0.8597, 0.9403]]}}, "notes_on_the_results": {"notes": ["Relaxed Na₂CdSnS₄: space group I-4, 8 atoms in the primitive cell, 27.36 Å³ per atom, 3.07 g/cm³", "The crystal began in space group C2 with 8 atoms in the primitive cell, and ended within 0.03 Å of this higher symmetry.", "Neighbours: Na1 has 4 S at 2.77 Å [NaS₄ tetrahedron, angles 105 to 120°]. Na2 has 4 S at 2.82 Å [NaS₄ tetrahedron, angles 103 to 125°]. Cd has 4 S at 2.55 Å [CdS₄ tetrahedron, angles 107 to 114°]. Sn has 4 S at 2.41 Å [SnS₄ tetrahedron, angles 107 to 114°]. S has 1 Sn at 2.41 Å, 1 Cd at 2.55 Å and 2 Na at 2.77 and 2.82 Å.", "Formation energy: −0.954 eV per atom, from bcc Na (space group Im-3m), hcp Cd (space group P6_3/mmc), grey Sn (space group Fd-3m) and orthorhombic S₈ (space group Fddd).", "Magnetism: no moments survive from a start with parallel spins.", "Band gap (r²SCAN+D4): 2.46 eV, direct, at Γ."]}, "run_times": {"this_calculation": ["r²SCAN+D4 single point (8 atoms, 48 k-points, spin-polarised): 9 s on 4 vCPUs (AMD EPYC).", "r²SCAN+D4 relaxation, 2 runs (8 atoms, 48 k-points): 7 s (2 steps) and 24 s (13 steps) on 4 vCPUs (AMD EPYC).", "r²SCAN+D4 relaxation (8 atoms, 180 k-points, 2 steps): 6 s on 16 vCPUs (AMD EPYC).", "r²SCAN+D4 single point with band energies, 2 runs (8 atoms, 48 k-points): 6 s (bands at 5 k-points) and 15 s (bands at 109 k-points) on 4 vCPUs (AMD EPYC).", "Together these used 5.7 vCPU-minutes."]}}